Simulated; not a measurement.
{"formula": "TiNb4Zn", "space_group": "P4/mmm", "property": "plasma frequency and Fermi velocity", "method": {"name": "r²SCAN", "program": "The DFT code and BoltzTraP2 26.3.1", "known_error": "In our tests on 28 metals, its plasma frequencies missed the measured ones by 13% in the median and were mostly too high, most of all in the magnets Fe and FeSn, at 1.7 and 2.6 times the measured."}, "notes": ["BoltzTraP2 interpolated the bands from 192 irreducible k-points. The sums over the Fermi surface are at 300 K, without spin–orbit coupling. The plasma frequency is Drude's, unscreened. All electrons are taken to have one mean free path λ, which isn't calculated. Correlations that make electrons heavier are left out."], "structure": {"cell": {"a": 3.383, "c": 9.024}, "sites": [["Ti", "1a", 0, 0, 0], ["Nb", "2g", 0, 0, 0.339], ["Nb", "2h", 0.5, 0.5, 0.1757], ["Zn", "1d", 0.5, 0.5, 0.5]], "relaxed_in": "r²SCAN", "starting_structure": "a calculated one from the Alexandria database"}, "values": {"plasma_frequency_eV": 4.89, "rms_fermi_velocity_1e5_m_per_s": 3.47, "resistivity_times_mean_free_path_1e-16_ohm_m2": 7.8, "lowest_plasma_frequency_eV": 3.56, "highest_plasma_frequency_eV": 5.43, "resistivity_times_mean_free_path_along_best_axis_1e-16_ohm_m2": 6.25, "resistivity_times_mean_free_path_along_worst_axis_1e-16_ohm_m2": 15.5}, "ground_state": {"method": "r²SCAN", "program": "dft", "energy_above_hull_meV_per_atom": 100, "magnetic_order": "none"}, "notes_on_the_results": {"notes": ["The plasma frequency is 5.43 eV in the ab plane and 3.56 along c, with a root mean square of 4.89. On their own k-mesh, these sums have 1.30 states per eV and atom at the Fermi level.", "The resistivity times λ is 6.25 × 10⁻¹⁶ Ω m² in the ab plane and 15.5 along c, with a harmonic mean of 7.80."]}, "run_times": {"this_property": ["r²SCAN single point with band energies, 3 runs (6 atoms, 384 k-points): from 11 s (bands at 320 k-points) to 20 s (bands at 192 k-points) on 4 vCPUs, summing to 49 s.", "BoltzTraP2, band interpolation and Boltzmann transport, 2 runs (6 atoms, 8 bands): 4 s (84 irreducible k-points) and 5 s (192 irreducible k-points) on 4 vCPUs (Intel Xeon).", "Together these used 3.9 vCPU-minutes."]}}